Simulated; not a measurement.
{"material": "5 layers of BN, stacked as Ab Ca Bc Ca Ab", "series": ["5 layers of BN: the stacking changes"], "method": "Plane-wave PAW DFT in VASP, with static nuclei and a dipole correction, for a free-standing stack. It's relaxed in r²SCAN+rVV10 at 550 eV and 15×15 k-points, and again in each of rev-vdW-DF2, optB86b-vdW and LDA, on that method's own lattice. The lattice is the lone layer's. HSE06-D3(BJ) gives single points on the r²SCAN+rVV10 structures, at 450 eV and 12×12 k-points. Levels are generalised Kohn–Sham ones, on the mesh and the lines of symmetry, or for HSE06 on its mesh and at the main method's edges and valleys. Spin–orbit coupling is left out unless it's named, and starts with spin were tried in r²SCAN+rVV10. Each layer's type of structure is assumed, and it may never have been made in that form. The stacking is chosen, and keeps its threefold symmetry. It needn't be the lowest. The FFT grids are set by hand, so that compared runs share them, and VASP warns wherever one is under its accurate size.", "definitions": "A stacking's letters are its planes' sites from the bottom, with capitals for the anions and a space between layers. Two layers are parallel if the sites run the same way from the first plane of each to its second. The binding energy is against the layers alone on the same lattice, per area of one interface, and a spacing is between the facing planes of atoms. The potential's step is the electrostatic potential in the vacuum above less that below, and so is positive where the dipole points up. An electron's vacuum level is that much higher below than above. The polarisation is the dipole per area, which is ε₀ times the step. The moved electrons are those that cross the middle of a gap as the layers are put together.", "known_errors": ["Against measurements, r²SCAN+rVV10's mean absolute error, as a share of their mean, is 16% for the steps of BN's and four dichalcogenides' parallel stacks of 2 to 6 layers (chiefly Wang et al., arXiv:2108.07659, and Cao et al., arXiv:2407.20303; 14 values, mostly too low; 18% in changes between like cases, with 13 of 16 the right way; mark met); 0.3% for hexagonal layers' lattice constants, against their bulk crystals' (11 values, mostly too high; 2.2% in changes between like cases, with 53 of 53 the right way; mark met); 1.6% for the distances between layers' middles, against their bulk crystals' (13 values, mostly too high; 3.4% in changes between like cases, with 67 of 67 the right way; mark met). The marks are our own, and were set beforehand.", "r²SCAN+rVV10's steps are 10% off measured ones in bilayers and 20% in thicker stacks, for BN and dichalcogenides. It puts MoS₂'s above those of WS₂, MoSe₂ and WSe₂, where the one study of all four puts it lowest.", "The LDA has no long-range dispersion. Its binding energies in an early sample of bilayers differ from r²SCAN+rVV10's by 34% (144 cases, mostly below, and 50% at worst).", "Band edges and gaps weren't checked against measurements. These methods' gaps, HSE06's included, are usually under a free layer's quasiparticle gap."], "layers": [{"layer": "BN", "structure": "a flat honeycomb", "r²SCAN+rVV10": {"own_lattice_constant_A": 2.498, "strain_percent": 0.0, "size_of_its_own_step_V": 0.0}}], "each_layer_against_the_one_below": ["parallel", "parallel", "parallel", "parallel"], "lattice_constant_A": {"r²SCAN+rVV10": 2.498, "rev-vdW-DF2": 2.509, "optB86b-vdW": 2.51, "LDA": 2.489}, "binding_energy_meV_per_A2": {"r²SCAN+rVV10": 21.53, "LDA": 10.29}, "spacings_from_the_bottom_A": {"r²SCAN+rVV10": [3.277, 3.261, 3.261, 3.277], "rev-vdW-DF2": [3.272, 3.258, 3.258, 3.272], "optB86b-vdW": [3.258, 3.247, 3.247, 3.258], "LDA": [3.228, 3.229, 3.229, 3.228]}, "potential's_step_mV": {"r²SCAN+rVV10": 0.0, "rev-vdW-DF2": 0.0, "optB86b-vdW": 0.0, "LDA": 0.0, "HSE06-D3(BJ)": 0.0}, "methods_agree_on_its_sign": "too small to tell", "polarisation_pC_per_m": {"r²SCAN+rVV10": 0.0, "rev-vdW-DF2": 0.0, "optB86b-vdW": 0.0, "LDA": 0.0, "HSE06-D3(BJ)": 0.0}, "rise_of_the_mean_potential_at_the_atoms_from_each_layer_to_the_next_mV": {"r²SCAN+rVV10": [-93.9, -118.7, 118.7, 93.9], "rev-vdW-DF2": [-108.2, -135.0, 135.0, 108.2], "rev-vdW-DF2 with spin–orbit coupling": [-108.2, -135.0, 135.0, 108.2], "optB86b-vdW": [-117.9, -139.4, 139.4, 117.9], "LDA": [-131.4, -142.9, 142.9, 131.4], "HSE06": [-91.1, -113.5, 113.5, 91.1]}, "electrons_moved_up_across_each_gap_1e12_per_cm2": {"r²SCAN+rVV10": [2.94, 3.25, -3.25, -2.94]}, "gap_eV": {"r²SCAN+rVV10": 4.82, "rev-vdW-DF2": 4.191, "rev-vdW-DF2 with spin–orbit coupling": 4.191, "optB86b-vdW": 4.2, "LDA": 4.06, "HSE06": 5.559}, "valence_and_conduction_edges_against_the_vacuum_above_eV": {"r²SCAN+rVV10": [-5.899, -1.079], "rev-vdW-DF2": [-5.813, -1.622], "rev-vdW-DF2 with spin–orbit coupling": [-5.813, -1.622], "optB86b-vdW": [-5.772, -1.572], "LDA": [-5.886, -1.826], "HSE06": [-6.442, -0.884]}, "their_places": {"r²SCAN+rVV10": ["0.98 of the way from Γ to K, with 0%, 3%, 94%, 3% and 0% on the layers from the bottom", "M, with 16%, 22%, 24%, 22% and 16% on the layers from the bottom"], "rev-vdW-DF2 with spin–orbit coupling": ["K, with 0%, 0%, 100%, 0% and 0% on the layers from the bottom", "M, with 18%, 21%, 22%, 21% and 18% on the layers from the bottom"], "HSE06": ["0.98 of the way from Γ to K, with 0%, 4%, 93%, 4% and 0% on the layers from the bottom", "M, with 16%, 22%, 24%, 22% and 16% on the layers from the bottom"]}, "r²SCAN+rVV10_structure": {"cell_A": [[2.1632, -1.2489, 0.0], [2.1632, 1.2489, 0.0], [0.0, 0.0, 27.0]], "fractional_positions": {"N": "0.0000 0.0000 0.2578; 0.6667 0.6667 0.3792; 0.3333 0.3333 0.5000; 0.6667 0.6667 0.6208; 0.0000 0.0000 0.7422", "B": "0.3333 0.3333 0.2579; 0.0000 0.0000 0.3792; 0.6667 0.6667 0.5000; 0.0000 0.0000 0.6208; 0.3333 0.3333 0.7421"}}, "run_times": ["r²SCAN+rVV10 relaxation in VASP, 3 runs (2 atoms): 38 to 86 s each on 8 vCPUs (AMD EPYC).", "r²SCAN+rVV10 relaxation in VASP (10 atoms): 463 s on 16 vCPUs (AMD EPYC).", "r²SCAN+rVV10 single point and bands in VASP (10 atoms): 111 s on 32 vCPUs (AMD EPYC).", "rev-vdW-DF2 relaxation in VASP, 3 runs (2 to 10 atoms): 40 to 447 s each on 8 vCPUs (AMD EPYC).", "rev-vdW-DF2 single point and bands in VASP (10 atoms): 84 s on 16 vCPUs (AMD EPYC).", "rev-vdW-DF2 single point and bands with spin–orbit coupling in VASP (10 atoms): 436 s on 32 vCPUs (AMD EPYC).", "optB86b-vdW relaxation in VASP, 3 runs (2 to 10 atoms): 53 to 362 s each on 8 vCPUs (AMD EPYC).", "optB86b-vdW single point and bands in VASP (10 atoms): 201 s on 16 vCPUs (Intel Xeon).", "LDA relaxation in VASP, 3 runs (2 to 10 atoms): 17 to 334 s each on 8 vCPUs (AMD EPYC).", "LDA single point and bands in VASP (10 atoms): 71 s on 16 vCPUs (AMD EPYC).", "r²SCAN+rVV10 single points with spin in VASP (10 atoms): 720 s on 16 vCPUs (AMD EPYC).", "r²SCAN+rVV10 single points of the layers, together and alone, in VASP (10 atoms): 483 s on 16 vCPUs (AMD EPYC).", "HSE06-D3(BJ) single point in VASP (10 atoms): 471 s on 32 vCPUs (AMD EPYC)."]}